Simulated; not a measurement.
{"formula": "AgCd2GaS4", "space_group": "Pmn2_1", "property": "relaxed structure and ground state", "method": {"name": "vdW-DF3-opt2", "program": "VASP 6.6.1", "in_general": "The crystal is relaxed with density functional theory in VASP, a plane-wave PAW code, using vdW-DF3-opt2, a nonlocal van der Waals functional, with spin. DFT starts from a learned potential's guess (PET-MAD or PET-OMat) where that lies near the starting structure, and from the starting structure too where the guess goes far. A few collinear magnetic orders are tried wherever a moment survives, and the relaxation keeps the starting symmetry unless such an order lowers it. All this is at 0 K, for perfectly ordered crystals, without zero-point energy, spin–orbit coupling or a Hubbard U. VASP gives the energies, forces and stresses, and our own optimiser moves the atoms and the cell, with the stress corrected for the finite cutoff."}, "values": {"volume_Å3_per_atom": 23.4, "density_g_per_cm3": 4.71, "formation_energy_eV_per_atom": -0.587, "band_gap_eV": 0.94, "least_direct_gap_eV": 0.94, "magnetic_order": "none"}, "structure": {"cell": {"a": 8.149, "b": 6.923, "c": 6.637}, "sites": [["Ag", "2a", 0, 0.1587, 0], ["Cd", "4b", 0.2472, 0.3248, 0.496], ["Ga", "2a", 0, 0.8232, 0.5007], ["S", "2a", 0, 0.1358, 0.6181], ["S", "2a", 0, 0.8221, 0.1544], ["S", "4b", 0.2353, 0.675, 0.6135]], "relaxed_in": "vdW-DF3-opt2", "starting_structure": "a measured one from the Crystallography Open Database", "before_relaxation": {"space_group": "Pmn2_1", "cell": {"a": 8.139, "b": 6.939, "c": 6.601}, "sites": [["Ag", "2a", 0, 0.161, 0], ["Cd", "4b", 0.2477, 0.3264, 0.4972], ["Ga", "2a", 0, 0.8257, 0.5002], ["S", "2a", 0, 0.1394, 0.6132], ["S", "2a", 0, 0.8222, 0.1461], ["S", "4b", 0.2357, 0.6725, 0.6132]]}}, "measured": ["Measured at an unlisted temperature: a = 8.139 Å, b = 6.939 Å and c = 6.601 Å (Pervukhina et al., Acta Crystallographica E, 2005; COD 2205826). The relaxed volume is 0.4% larger. In the measured cell, the relaxed fractional coordinates put every atom within 0.05 Å of its measured place."], "notes_on_the_results": {"notes": ["Relaxed AgCd₂GaS₄: space group Pmn2_1, 16 atoms in the primitive cell, 23.40 Å³ per atom, 4.71 g/cm³", "Neighbours: Ag has 4 S (1 at 2.54, 1 at 2.55 and 2 at 2.56 Å) [AgS₄ tetrahedron, angles 107 to 115°]. Cd has 4 S (1 at 2.53, 2 at 2.54 and 1 at 2.55 Å) [CdS₄ tetrahedron]. Ga has 4 S at 2.30 Å [GaS₄ tetrahedron]. S1 has 1 Ga at 2.30 Å, 2 Cd at 2.54 Å and 1 Ag at 2.54 Å. S2 has 1 Ga at 2.30 Å, 2 Cd at 2.53 Å and 1 Ag at 2.55 Å. S3 has 1 Ga at 2.30 Å, 2 Cd at 2.54 and 2.55 Å and 1 Ag at 2.56 Å. The shortest Ag–Cd distance is 3.93 Å and Cd–Ga 4.00 Å.", "Formation energy: −0.587 eV per atom, from fcc Ag (space group Fm-3m), hcp Cd (space group P6_3/mmc), α-Ga (space group Cmce) and orthorhombic S₈ (space group Fddd).", "Magnetism: no moments survive from a start with parallel spins.", "Band gap (vdW-DF3-opt2): 0.94 eV, direct, at Γ."]}, "run_times": {"this_calculation": ["VASP, vdW-DF3-opt2 single point, 3 runs (16 atoms): from 72 s (3×3×3 k-mesh, spin-polarised, light settings) to 4.1 min (64 k-points) on 32 vCPUs (AMD EPYC), summing to 7.8 min.", "The learned potential PET-OMat, finite-difference Hessian to precondition DFT's relaxation (16 atoms): 12 s on 4 vCPUs (AMD EPYC).", "VASP, vdW-DF3-opt2 relaxation (16 atoms, 36 k-points, 3 steps): 8.6 min on 32 vCPUs (AMD EPYC).", "VASP, vdW-DF3-opt2 single point with band energies (16 atoms, 72 k-points, bands at 97 k-points): 6.4 min on 32 vCPUs (AMD EPYC).", "Together these used 12 vCPU-hours."]}}